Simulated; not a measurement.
{"formula": "BaAg(SO4)2", "space_group": "C2/m", "property": "altermagnetism and spin splitting", "method": {"name": "r²SCAN", "program": "dft", "known_error": "Its classing of a given order agreed with a second analysis for all 137 antiferromagnets in our tests, so it is as sure as the calculated order and structure."}, "notes": ["In the calculated order, spins are opposed in half of the Ag–Ag pairs at 5.05 Å and in all at 5.25 Å. The real crystal's pattern can be another.", "The remaining notes are on the crystal's structure and ground state.", "r²SCAN can choose the wrong magnetic order, or give one to a crystal that really has none."], "caution": "The crystal's structure or ground state is in some doubt; see the notes after the results.", "structure": {"cell": {"a": 8.626, "b": 5.254, "c": 8.009, "beta": 92.51}, "sites": [["Ag", "2a", 0, 0, 0], ["Ba", "2c", 0, 0, 0.5], ["S", "4i", 0.3878, 0, 0.7776], ["O", "4i", 0.276, 0, 0.9053], ["O", "4i", 0.321, 0, 0.6029], ["O", "8j", 0.0087, 0.2694, 0.2082]], "relaxed_in": "r²SCAN", "starting_structure": "a calculated one, made by putting other elements into a structure from the Materials Project or the Crystallography Open Database and relaxing it with the learned potential PET-OMat"}, "values": {"is_altermagnet": false, "largest_spin_moment_within_a_sphere_μB": 0.48}, "ground_state": {"method": "r²SCAN", "program": "dft", "energy_above_hull_meV_per_atom": 43, "magnetic_order": "antiferromagnetic"}, "notes_on_the_results": {"notes": ["It isn't an altermagnet, since a translation takes one spin's atoms to the other's, which makes the two spins' bands the same at every k-point. None of the orders that were searched is one.", "The remaining notes are on the crystal's structure and ground state.", "Without a U, the gap in r²SCAN of a compound with moments on an open d shell can be several times too narrow."]}}